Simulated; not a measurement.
{"formula": "K3Na3ZnF8", "space_group": "R-3m", "property": "refractive index and optical absorption", "method": {"name": "r²SCAN by independent particles, moved to HSE06's gap, without excitons, local fields, phonons or spin–orbit coupling", "program": "dft", "known_error": "In our tests on 54 crystals with direct gaps over 1.2 eV, it missed the refractive index measured below the gap by 3% on average, while Abbe numbers were about a quarter too high, and absorption near the edge was often only half the measured."}, "notes": ["The onsets rest on HSE06's gap, which is too narrow in such halides, and leave out excitons, which lower a real edge and so take back part of that error. In our tests on five, that gap lay from 1.5 eV under the measured edge of absorption to 0.3 above it.", "The remaining notes are on the crystal's structure and ground state.", "The gap of a halide in r²SCAN is typically 25 to 35% too narrow, by our tests."], "values": {"refractive_index_at_long_wavelengths": 1.37, "electronic_permittivity": 1.87, "refractive_index_at_589_nm": 1.37, "refractive_index_at_589_nm_by_polarisation": {"across c": 1.37, "along c": 1.38}, "birefringence_at_long_wavelengths": 0.004, "birefringence_at_589_nm": 0.004, "abbe_number": 98, "onset_of_direct_absorption_at_1_per_μm_eV": 8.12, "onset_above_band_gap_eV": 0.96, "onset_of_direct_absorption_at_10_per_μm_eV": 8.62, "direct_absorption_at_589_nm_per_μm": 0, "efficiency_of_an_ideal_solar_cell_0.5_μm_thick_by_direct_absorption_percent": 0.0}, "structure": {"cell": {"a": 6.723, "c": 17.888}, "sites": [["K", "9d", 0.5, 0, 0.5], ["Na", "9e", 0.5, 0, 0], ["Zn", "3a", 0, 0, 0], ["F", "6c", 0, 0, 0.2626], ["F", "18h", 0.1474, 0.8526, 0.0636]], "relaxed_in": "r²SCAN", "starting_structure": "a calculated one from the Alexandria database"}, "ground_state": {"method": "r²SCAN", "program": "dft", "energy_above_hull_meV_per_atom": 48, "magnetic_order": "none"}, "notes_on_the_results": {"notes": ["Every transition is moved up by 1.59 eV, which makes the least direct gap 7.18 eV, as in HSE06. That is also its band gap, to within 0.02 eV.", "The transition across r²SCAN's least direct gap, at Γ, is forbidden or nearly so: its Kane energy 2|p|²/m is under 0.01 eV. The first transition at that point whose mean Kane energy is 1 eV or more lies 0.98 eV higher.", "Direct absorption that is under 1 per μm, but can still matter in a thick piece, begins at the least direct gap of 7.18 eV.", "The polarisations' onsets lie close together: their spread, from where one reaches 1 per μm to where all do, is 0.04 eV.", "Up to 14 eV, the mean ε₂, smoothed by 0.1 eV, has peaks of 0.72 at 11.0 eV, 1.1 at 12.0 eV, 1.2 at 12.8 eV and 1.3 at 13.8 eV."]}, "run_times": {"this_property": ["HSE06 single point with band energies (15 atoms, 3×3×3 k-mesh, bands at 3 k-points): 20 s on 16 vCPUs (AMD EPYC).", "r²SCAN single point with independent-particle optics (15 atoms, 108 k-points, 114 bands, k·p interpolation between the k-points): 58 s on 4 vCPUs (Intel Xeon).", "r²SCAN single point with independent-particle optics (15 atoms, 108 k-points, 1 k-point for the optics, 33 empty bands): 20 s on 4 vCPUs (Intel Xeon).", "Together these used 11 vCPU-minutes."]}}